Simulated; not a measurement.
{"formula": "Sc3ZnO", "space_group": "Cmcm", "property": "optical response and colour of a metal", "method": {"name": "r²SCAN", "program": "dft", "known_error": "In our tests on 21 metals, its reflectance near 633 nm missed the measured one by 4 percentage points in the median, but by 19 to 28 in copper, TiN and AuAl₂, and in an earlier test by 38 in VN."}, "notes": ["The spectrum is that of independent particles, without local fields or spin–orbit coupling. The free electrons' damping isn't calculated, but taken as 0.1 eV. The transitions between bands are smeared by 0.1 eV, and their lifetimes, which would smooth peaks and dips, are left out.", "A reflectance is a flat surface's at normal incidence, and the colour is that of its mirror reflection in daylight. They and ε are means over polarisations. The film is free-standing and has that mean ε, and the sunlight is AM1.5G. The sphere is far smaller than the wavelength, and a value for a range is a mean over photon energy.", "The lowest plasmon is taken as the first energy at which ε₁ rises through zero with an ε₂ under 2, or under 5 if that zero is sharp. The strongest peak of energy loss can lie far higher."], "structure": {"cell": {"a": 3.327, "b": 11.441, "c": 8.725}, "sites": [["Sc", "4c", 0, 0.0498, 0.25], ["Sc", "8f", 0, 0.3736, 0.0526], ["Zn", "4c", 0, 0.7445, 0.25], ["O", "4a", 0, 0, 0]], "relaxed_in": "r²SCAN", "starting_structure": "a calculated one from the Open Quantum Materials Database"}, "values": {"unscreened_plasma_energy_of_free_electrons_eV": 2.42, "least_unscreened_plasma_energy_over_polarisations_eV": 1.0, "polarisation_of_plasmon_and_onset": "along a", "lowest_plasmon_eV": 7.89, "interband_onset_eV": null, "reflectance_percent": {"450 nm": 38, "550 nm": 48, "633 nm": 49, "650 nm": 49}, "permittivity_at_633_nm": {"ε1": -0.98, "ε2": 13}, "interband_ε2": {"0.5 eV": 66, "0.75 eV": 39, "1 eV": 26, "1.25 eV": 20, "1.5 eV": 16, "2 eV": 13, "3 eV": 8.2, "5 eV": 5.2}, "plasmonic_quality_−ε1/ε2_at_633_nm": 0.07, "colour_CIELAB": {"L*": 74, "a*": -2, "b*": 9, "C*": 9}, "sunlight_absorbed_by_an_opaque_piece_percent": 48, "daylight_through_a_10_nm_film_percent": 36, "width_of_hyperbolic_range_eV": 0.0, "absorption_of_a_small_sphere_in_water_um2_per_um3": {"400 to 700 nm": 24, "700 to 1350 nm": 7.6}, "mean_interband_ε2_from_800_to_2500_nm": 30}, "ground_state": {"method": "r²SCAN", "program": "dft", "energy_above_hull_meV_per_atom": 31, "magnetic_order": "none"}, "notes_on_the_results": {"notes": ["The free electrons' plasma energy is 2.42 eV (3.6 along a, 1.0 along b and 1.9 along c). The plasmon is given for light polarised along a, where the crystal conducts best. That polarisation's ε₁ first rises through zero at 2.06 eV, but with an ε₂ of 9.7 that is too damped to count as a plasmon. The lowest zero that is sharp, or has little loss, is the plasmon at 7.89 eV. By axis, the lowest plasmons are: 7.89 eV (a zero at 2.06 eV is too damped) along a, none under 8 eV (a zero at 2.03 eV is too damped) along b and none under 8 eV (a zero at 0.15 eV is too damped) along c.", "Up to 8 eV, the mean ε₂ of the transitions between bands has a local peak of 68 at 0.4 eV. For light polarised along a, the ε₂ of the transitions between bands is already over 1 at 0.3 eV, the lowest energy that is looked at, so no onset is given. A clear window, in which it stays under 1 just above the plasmon, is looked for only where the plasmon lies under 5 eV.", "At 633 nm, depending on the polarisation, it reflects 45% along a, 52% along b and 49% along c, a contrast of 7 points.", "The absorption of a small sphere of it in water has no strong, clear peak between 0.5 and 5 eV, but rises to 74 μm² per μm³ by 5 eV. The sphere's plasmon needs ε₁ near −3.5 and a small ε₂.", "From 0.3 eV, the lowest energy that is looked at, to 1.91 eV, ε₁ is negative for one polarisation and positive for another, and that is the widest of several such stretches. But to count as hyperbolic it has to be larger in size than ε₂ in both, and no such range is 0.05 eV wide. Within that stretch it comes nearest at 0.30 eV, where ε is −63 + 96i along a, 46 + 34i along b and 40 + 89i along c.", "The remaining notes are on the crystal's structure and ground state.", "The crystal lies 31 meV per atom above another structure of this formula, one from OQMD in space group Pm-3m."]}, "run_times": {"this_property": ["r²SCAN single point with independent-particle optics (10 atoms, 432 k-points, 80 empty bands): 64 min on 4 vCPUs (AMD EPYC)."]}}